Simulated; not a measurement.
{"material": "amorphous Ta₈₅Si₁₅ oxide", "family": "optical oxide films and glasses", "design": {"base": "Ta", "second": "Si", "second_percent": 15, "third": null, "third_percent": 0, "fourth": null, "fourth_percent": 0}, "nominal_atomic_percent": {"O": 70.8, "Si": 4.38, "Ta": 24.82}, "method": "One cell of this glass, which learned potentials quenched from the melt and DFT then relaxed. One cell's values scatter about the glass's. Springs kept the hot anions from pairing. So fast a quench leaves more disorder than a real glass has, and the composition may really crystallise or unmix. VASP then calculated the cells in r²SCAN+rVV10 at one k-point, without spin. A cell counts as relaxed if no force is over 0.15 eV/Å. A learned potential proposes how the ions follow a strain or a field, and directions in which it slides are pinned. That can leave one cell's modulus a fifth too high. The moduli are Voigt's averages, an upper bound. Neighbours are counted within 1.32 times the cation's usual distance to its three nearest anions, and their means are over the cations. The mean bond length averages each kind of bond's median. The formation energy is from the elements' crystals and molecules, whose runs had their own cutoff and k-meshes, with no correction. The electrons' responses are plain r²SCAN's. The spectrum is of independent electrons on a finer mesh, with the empty bands raised by HSE06's shift. Tauc's line is fitted where α is 30,000 to 200,000 per cm, and no gap is given where it ends well below the cells' lowest transitions. The index is at 633 nm, from ε∞ in a finite field, with that spectrum's dispersion.", "check_against_measurements": {"summary": "Against measurements on dense films and bulk glasses of oxides and oxynitrides, this method's mean error, and its root-mean-square error in a change, were: density 1% low and 5% (45 cases); Young's modulus 18% low and 21% (29 cases); index 1% high and 3% (34 cases); dielectric constant κ 3% low and 37% (76 cases); Tauc gap 13% low and 23% (31 cases, and 1 with no value). Over amorphous materials of all sorts, they were 1% high and 2% for 50 bond lengths, and 1% high and 13% for 53 coordination numbers. No formation energy or thermal conductivity was compared.", "properties": {"density": {"bar": "met", "least_change_taken_as_resolved": "12%"}, "Young's modulus": {"bar": "missed, with an error in a change of 21% (23% among films), against a bar of 11% and 64% for predicting no change", "least_change_taken_as_resolved": "26%"}, "refractive index": {"bar": "missed, with an error in a change of 4.1% among films, against a bar of 3.5% and 19% for predicting no change", "least_change_taken_as_resolved": "7%"}, "dielectric constant κ": {"bar": "missed, with an error in a change of 37% (45% among films), against a bar of 15% and 90% for predicting no change", "least_change_taken_as_resolved": "57%"}, "Tauc gap": {"bar": "missed, with an error in a change of 23%, against a bar of 9% and 39% for predicting no change", "least_change_taken_as_resolved": "26%"}, "mean bond length": {"bar": "missed, with an error in a change of 2.7% among films, against a bar of 2% and 22% for predicting no change", "least_change_taken_as_resolved": "4%"}, "mean coordination number": {"bar": "missed, with an error in a change of 13% (15% among films), against a bar of 10% and 69% for predicting no change", "least_change_taken_as_resolved": "17%"}}}, "atoms_in_the_cell": {"O": 68, "Si": 4, "Ta": 24}, "density_g_per_cm3": 6.768, "youngs_modulus_gpa": 85.231, "mean_coordination": 5.321, "mean_bond_length_angstrom": 1.908, "formation_energy_ev_per_atom": -3.008, "static_dielectric_constant": 15.779, "refractive_index": 2.028, "tauc_gap_ev": 4.589, "bulk_modulus_gpa": 57.012, "shear_modulus_gpa": 34.07, "electronic_dielectric_constant": 3.95, "hse06_gap_between_levels_at_gamma_ev": 4.567, "failures": [], "structure_from_the_learned_potential": {"cubic_cell_side_angstrom": 11.273, "positions_angstrom": {"O": [[4.363, 6.787, 8.753], [1.709, 4.011, 0.724], [3.739, 0.357, 2.154], [3.087, 4.79, 9.677], [7.046, 3.044, 10.661], [3.527, 4.86, 2.399], [4.477, 2.376, 8.835], [7.715, 9.492, 4.112], [11.072, 8.472, 7.987], [1.863, 7.531, 3.156], [9.317, 8.411, 6.043], [7.594, 10.329, 6.937], [5.748, 9.987, 2.283], [9.439, 7.923, 10.026], [5.979, 0.973, 0.9], [4.958, 0.467, 5.914], [6.857, 7.941, 7.651], [9.708, 2.665, 9.455], [10.176, 4.173, 1.485], [10.972, 0.498, 7.979], [2.966, 6.557, 0.115], [8.846, 7.69, 2.252], [6.058, 4.883, 3.122], [1.455, 1.026, 4.656], [5.995, 5.092, 6.803], [3.12, 3.103, 4.229], [1.036, 9.885, 2.639], [7.136, 5.578, 9.427], [1.327, 5.212, 5.19], [1.416, 1.422, 2.055], [2.453, 11.148, 7.104], [1.189, 6.11, 8.432], [2.735, 8.753, 9.145], [10.927, 1.825, 0.323], [0.346, 2.387, 6.34], [5.384, 5.317, 0.588], [5.428, 8.976, 5.548], [0.157, 7.462, 5.532], [7.364, 9.507, 9.927], [7.939, 5.429, 1.294], [10.039, 5.806, 3.873], [8.605, 4.513, 5.535], [4.216, 0.148, 10.383], [10.775, 9.282, 0.666], [0.794, 7.473, 10.45], [6.23, 7.31, 2.094], [1.346, 2.349, 9.217], [6.587, 0.849, 9.158], [9.68, 11.145, 10.095], [0.012, 6.73, 1.486], [2.68, 3.527, 6.828], [5.912, 1.092, 3.5], [5.483, 3.147, 5.152], [1.228, 11.192, 10.176], [3.795, 6.035, 4.883], [2.53, 9.25, 0.56], [8.135, 9.981, 1.139], [0.374, 3.3, 3.512], [2.758, 8.359, 6.026], [7.623, 6.911, 5.263], [0.038, 10.146, 5.797], [4.217, 2.974, 0.072], [4.842, 9.964, 7.982], [9.812, 5.302, 9.954], [3.237, 10.39, 4.443], [7.308, 1.768, 5.747], [9.828, 6.116, 7.392], [7.78, 3.463, 7.998]], "Si": [[5.839, 1.475, 5.054], [6.424, 5.724, 1.75], [5.344, 0.262, 2.214], [10.871, 8.735, 6.436]], "Ta": [[6.05, 6.368, 8.179], [7.263, 8.777, 5.815], [2.493, 6.875, 9.564], [0.976, 8.395, 1.366], [5.493, 1.792, 10.534], [1.412, 3.322, 5.073], [9.691, 5.937, 2.05], [2.863, 3.236, 8.606], [10.706, 6.817, 9.108], [9.144, 9.587, 10.871], [7.307, 8.853, 2.401], [3.884, 10.04, 6.147], [11.006, 1.304, 9.773], [6.566, 10.403, 8.511], [2.77, 10.26, 10.277], [0.433, 3.007, 1.584], [0.796, 0.48, 6.494], [4.39, 4.518, 4.018], [2.122, 0.056, 3.118], [3.551, 4.738, 0.496], [8.381, 3.989, 9.724], [9.409, 6.376, 5.589], [2.037, 7.007, 4.893], [7.206, 3.618, 6.262]]}}, "structure_relaxed_by_dft": {"cubic_cell_side_angstrom": 11.079, "positions_angstrom": {"O": [[4.316, 6.56, 8.355], [1.478, 4.029, 0.747], [3.86, 0.412, 2.342], [3.052, 4.781, 9.615], [6.719, 3.134, 10.459], [3.432, 4.783, 2.485], [4.28, 2.393, 8.721], [7.486, 8.99, 4.048], [11.059, 8.328, 7.629], [2.108, 7.344, 2.906], [9.155, 8.251, 5.848], [7.516, 10.229, 7.002], [5.609, 9.649, 1.967], [9.286, 8.098, 9.515], [5.983, 1.033, 0.961], [4.933, 0.331, 5.988], [6.682, 8.081, 7.814], [9.496, 2.786, 9.677], [9.863, 4.1, 1.444], [10.495, 0.539, 7.833], [2.695, 6.589, 0.212], [8.569, 7.658, 1.098], [5.989, 4.486, 2.866], [1.394, 1.062, 4.687], [5.857, 4.715, 6.609], [3.108, 2.941, 4.168], [1.384, 9.688, 2.393], [6.98, 5.607, 9.119], [1.264, 5.108, 4.927], [1.56, 1.533, 2.113], [2.305, 10.921, 7.298], [1.216, 5.933, 8.23], [2.622, 8.518, 8.583], [10.715, 1.585, 0.495], [0.289, 2.401, 6.346], [5.121, 5.405, 0.483], [5.292, 8.75, 5.69], [0.145, 7.319, 5.129], [7.097, 9.384, 10.23], [7.699, 5.145, 0.783], [9.216, 6.174, 3.453], [8.538, 4.355, 5.316], [4.016, 0.294, 10.328], [10.822, 9.116, 0.59], [0.774, 7.434, 10.146], [6.367, 6.943, 2.236], [1.198, 2.395, 9.065], [6.438, 0.82, 9.122], [9.368, 10.973, 10.042], [0.077, 6.635, 1.431], [2.609, 3.581, 6.667], [6.147, 0.618, 3.599], [5.552, 2.85, 4.989], [1.138, 11.012, 9.826], [3.87, 5.874, 4.849], [2.628, 9.152, 0.079], [8.248, 10.07, 1.508], [0.156, 3.197, 3.541], [2.663, 8.14, 5.898], [7.327, 6.676, 5.857], [0.028, 10.036, 5.546], [4.015, 2.966, 0.238], [4.622, 9.911, 8.228], [9.627, 5.513, 10.038], [3.105, 10.277, 4.609], [7.342, 1.544, 5.839], [9.785, 5.95, 7.179], [7.896, 3.556, 7.96]], "Si": [[5.91, 1.216, 5.079], [6.295, 5.461, 1.566], [5.437, 0.174, 2.2], [10.754, 8.565, 6.095]], "Ta": [[6.015, 6.275, 7.742], [7.178, 8.71, 5.938], [2.492, 6.769, 9.295], [1.322, 8.144, 1.114], [5.295, 1.808, 10.421], [1.373, 3.191, 5.002], [9.453, 5.942, 1.591], [2.703, 3.299, 8.469], [10.519, 6.838, 8.865], [9.075, 9.372, 10.959], [7.191, 8.676, 2.245], [3.758, 9.778, 6.255], [10.687, 1.252, 9.693], [6.476, 10.114, 8.653], [2.768, 10.197, 9.591], [0.31, 2.917, 1.638], [0.683, 0.486, 6.498], [4.438, 4.293, 4.018], [2.194, 0.1, 3.121], [3.327, 4.705, 0.604], [8.185, 4.138, 9.842], [9.177, 6.196, 5.433], [2.112, 6.808, 4.66], [7.242, 3.411, 6.261]]}}, "run_times": ["melt and quench on the learned potential PET-MAD-S 1.6 (with VASP's single points, to correct its pressure), 4 runs (96 to 103 atoms): 3,853 to 10,760 s each on 4 vCPUs (AMD EPYC, Intel Xeon).", "r²SCAN+rVV10 relaxation in VASP, 6 runs (96 to 103 atoms): 475 to 3,033 s each on 16 vCPUs (AMD EPYC, Intel Xeon).", "r²SCAN response to a field in VASP, 4 runs (96 to 103 atoms): 1,124 to 2,516 s each on 16 vCPUs (AMD EPYC).", "r²SCAN+rVV10 force constants in VASP, 4 runs (96 to 103 atoms): 420 to 982 s each on 16 vCPUs (AMD EPYC, Intel Xeon).", "r²SCAN+rVV10 elastic constants in VASP, 6 runs (96 to 103 atoms): 878 to 1,372 s each on 16 vCPUs (AMD EPYC, Intel Xeon).", "HSE06 levels in VASP, 4 runs (96 to 103 atoms): 167 to 208 s each on 16 vCPUs (AMD EPYC, Intel Xeon).", "r²SCAN optical spectrum in VASP, 4 runs (96 to 103 atoms): 701 to 1,066 s each on 16 vCPUs (AMD EPYC).", "melt and quench on the learned potential PET-MAD-S 1.6, 2 runs (99 atoms): 7,915 to 9,658 s each on 4 vCPUs (AMD EPYC)."]}